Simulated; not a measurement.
{"formula": "LiInBr2", "space_group": "Pnma", "property": "Bader charges", "method": {"name": "r²SCAN+rVV10, with Bader's analysis of the density", "program": "our DFT code", "known_error": "In our tests on over 100 crystals, our DFT code's and VASP's mean charges of an element differed by 0.01 e in the median, and by about 0.3 e at most, in perchlorates, where our DFT code's match a calculation with all the electrons."}, "notes": ["Sites are numbered by element in the order of the structure's list, and are given only where an element's atoms differ by 0.05 e or more.", "A Bader charge is not an oxidation state: in a salt it's usually smaller, and in an alloy it also counts how the atoms share the space.", "Our own script averages the atoms' charges, and gives any maximum of the density on a bond between two like atoms of a non-metal or metalloid to those atoms.", "The remaining notes are on the crystal's structure and ground state.", "The gap of a halide in r²SCAN+rVV10 is typically 25 to 35% too narrow, by our tests."], "caution": "The crystal's structure or ground state is in some doubt; see the notes after the results.", "structure": {"cell": {"a": 7.556, "b": 5.061, "c": 11.364}, "sites": [["Li", "4c", 0.0985, 0.25, 0.0945], ["In", "4c", 0.3494, 0.25, 0.8387], ["Br", "4c", 0.342, 0.25, 0.5628], ["Br", "4c", 0.4161, 0.25, 0.2196]], "relaxed_in": "r²SCAN+rVV10", "starting_structure": "a calculated one from the Alexandria database"}, "values": {"mean_charges_e": {"Li": 0.9, "In": 0.72, "Br": -0.81}, "charges_of_unlike_sites_e": {"Br1": -0.84, "Br2": -0.78}, "mean_basin_volumes_Å3": {"Li": 3.8, "In": 31.7, "Br": 36.6}}, "ground_state": {"method": "r²SCAN+rVV10", "program": "our DFT code", "energy_above_hull_meV_per_atom": 55, "magnetic_order": "none"}, "notes_on_the_results": {"notes": ["The remaining notes are on the crystal's structure and ground state.", "The crystal's relaxation moved far from the starting structure.", "The crystal's relaxation began in space group Pna2_1 with 16 atoms in the primitive cell, and ended within 0.03 Å of the higher symmetry of space group Pnma."]}, "run_times": {"this_property": ["Our DFT code, r²SCAN+rVV10 single point with Bader charges (16 atoms, 96 k-points): 23 s on 16 vCPUs (Intel Xeon)."]}}